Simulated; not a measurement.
{"formula": "Cu2ZnGeS4", "space_group": "I-42m", "property": "point defect", "of": {"defect": "Mg on Cu's site"}, "method": {"name": "HSE06 supercell at one k-point, with the atoms held where r²SCAN left them after a search in PBEsol, and corrected for its size", "program": "VASP 6.6.1, with our DFT code for the band gap and the permittivities, and pydefect 0.10.1 for the correction", "known_error": "Twenty donors' levels were 0.13 eV from measured ones on average, but the eight deeper than 0.1 eV were 0.3 off and the worst 1.2."}, "notes": ["Charges from +1 to −1 were calculated, in a supercell of 48 atoms whose images lie 9.9 Å apart. There, at one mean-value k-point, away from Γ, VASP relaxed nine defect structures with PBEsol, and then, with r²SCAN, the best at each charge that the defect held. A relaxation stops, often at its first step in the second functional, once it is predicted to gain under 4 meV more in the first or 8 meV in the second, and that gain is counted. One that runs out of steps may have up to 50 meV left. The size correction (after Kumagai and Oba) uses a static permittivity of 10.0 to 10.7 by axis.", "Only the nearest neighbours are listed, so longer bonds may be left out.", "The remaining notes are on the crystal's structure and ground state.", "r²SCAN puts Cu's and Ag's filled d levels too high, so such a compound's gap is typically 0.6 to 1.1 eV too narrow, and can close."], "caution": "Some of these results are doubtful; see the notes after them.", "values": {"host_band_gap_eV": 1.64, "stable_charges": [1, 0], "further_charges_may_be_stable": true, "transition_levels": [{"charges": "+1/0", "above_valence_band_eV": null, "below_conduction_band_eV": null}]}, "structure": {"cell": {"a": 5.28, "c": 10.626}, "sites": [["Cu", "4d", 0, 0.5, 0.25], ["Zn", "2a", 0, 0, 0], ["Ge", "2b", 0, 0, 0.5], ["S", "8i", 0.2422, 0.2422, 0.373]], "relaxed_in": "r²SCAN", "starting_structure": "a calculated one from the Materials Project"}, "ground_state": {"method": "r²SCAN", "program": "our DFT code", "energy_above_hull_meV_per_atom": 0, "magnetic_order": "none"}, "notes_on_the_results": {"notes": ["VASP then ran HSE06 on three of the defect's structures and on the perfect cell, with the atoms held. Those are the states that were stable in r²SCAN or might become so, and the hybrid hasn't tested any other charge. The valence-band top is the perfect cell's highest level, moved by r²SCAN's step from its k-point to the true top, and the gap of 1.6 eV is HSE06's by our DFT code.", "As the Fermi level rises through the gap, the defect's charge goes from +1 to 0. (+1/0) isn't settled: at a charge of 0, the search for a trapped electron found only one that has at most a quarter of its orbital on any one atom, and whose depth this method can't give. It isn't known whether the defect can turn negative.", "Counting from the valence-band top, the study from r²SCAN's energies, in the same gap, has (+1/0) not settled.", "At a charge of +1, it has 4 S at 2.39 Å, where Cu had 4 S at 2.28 Å.", "These further numbers aren't settled. By HSE06's own states, at +1, 0 and −1, (+1/0) lies 0.23 eV inside the conduction band. The energy of an electron in a wide orbital depends on the cell. At its one k-point, the perfect crystal's lowest empty level lies 0.72 eV above the conduction-band bottom, and the electron gains up to 0.15 eV by exchange with itself.", "Another form of this crystal is 5 meV per atom lower, so this one may be unstable to a distortion that this supercell can't hold."]}, "run_times": {"this_property": ["Our DFT code, r²SCAN single point (8 atoms, 75 k-points): 4 s on 4 vCPUs (AMD EPYC).", "Our DFT code, HSE06 single point with band energies (8 atoms, 5×5×5 k-mesh, bands at 1 k-point): 28 s on 16 vCPUs (AMD EPYC).", "Our DFT code, r²SCAN single point with band energies (8 atoms, 147 k-points, bands at 4 k-points): 6 s on 4 vCPUs (AMD EPYC).", "Our DFT code, r²SCAN DFPT Γ-point phonons, permittivity and Born charges with their ground state (8 atoms, 245 k-points, 2,400-point non-uniform k-mesh for the field's response in a reduced basis): 9.8 min on 16 vCPUs (AMD EPYC).", "pydefect, finite-size charge corrections, 18 runs: 2 to 4 s each on 4 vCPUs, summing to 50 s.", "Its runs, timed or not, include those on the perfect crystal, and the semilocal search for the defect's structures."]}}